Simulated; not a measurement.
{"formula": "LiRa4Sb3O12", "space_group": "Im-3m", "property": "electric field gradients and quadrupole couplings", "method": {"name": "r²SCAN", "program": "dft", "known_error": "In our tests on 74 crystals, 83 quadrupole couplings of various elements lay typically 10% from the measured ones, and within 25% four times in five, though small ones can be far off."}, "notes": ["The gradients are for atoms at rest. Vzz is the tensor's principal value of largest size. A coupling is the size of eQVzz/h, for the isotope's tabulated quadrupole moment Q (Stone, IAEA, INDC(NDS)-0833, 2021). A site's number counts its element's sites in the structure's order.", "Spin–orbit coupling is left out, which can move the gradients at and beside Sb. In our tests it moved some heavy elements' by next to nothing, and Bi's in Bi₂Se₃ by over half.", "We haven't compared a gradient at Ra with measurement, so the known error doesn't cover it.", "The remaining notes are on the crystal's structure and ground state.", "Nearly all the compounds of Ra from which the hull is built are copies of like elements' compounds, so a missing competing phase is likelier than usual.", "The gap in r²SCAN is typically 20 to 30% too narrow, by our tests."], "structure": {"cell": {"a": 8.372}, "sites": [["Li", "2a", 0, 0, 0], ["Ra", "8c", 0.25, 0.25, 0.25], ["Sb", "6b", 0, 0.5, 0.5], ["O", "12d", 0.25, 0, 0.5], ["O", "12e", 0.2724, 0, 0]], "relaxed_in": "r²SCAN", "starting_structure": "a guess, made by putting other elements into another crystal's structure, with its cell estimated from like compounds, by learned potentials and a fit to DFT's volumes"}, "values": {"sites": {"Li": {"Vzz_1e21_V_per_m2": 0.0}, "Ra": {"Vzz_1e21_V_per_m2": -1.21, "asymmetry": 0.0}, "Sb": {"Vzz_1e21_V_per_m2": -31.1, "asymmetry": 0.0, "Vzz_axis": "along ⟨100⟩ (towards a neighbouring O)", "isotope": "121Sb", "quadrupole_coupling_size_MHz": 408, "highest_NQR_line_MHz": 122}, "O1": {"Vzz_1e21_V_per_m2": 12.7, "asymmetry": 0.0, "isotope": "17O", "quadrupole_coupling_size_MHz": 7.87, "highest_NQR_line_MHz": 2.36}, "O2": {"Vzz_1e21_V_per_m2": 12.5, "asymmetry": 0.0, "isotope": "17O", "quadrupole_coupling_size_MHz": 7.75, "highest_NQR_line_MHz": 2.32}}}, "ground_state": {"method": "r²SCAN", "program": "dft", "energy_above_hull_meV_per_atom": 0, "magnetic_order": "none"}, "notes_on_the_results": {"notes": ["Among the atoms of Sb, Vzz lies along 3 different directions.", "By Löwdin's projections, Sb's p orbital along the axis of Vzz holds 0.60 electrons, and the two across it 0.58 each on average. These counts move charge from anions to cations, so they compare only between sites with like neighbours, and to about 0.03 electron. In our tests an imbalance of under 0.2 electron followed the gradient poorly."]}, "run_times": {"this_property": ["r²SCAN single point with electric field gradients (20 atoms, 5×5×5 k-mesh): 18 s on 4 vCPUs (Intel Xeon).", "r²SCAN single point (20 atoms, 5×5×5 k-mesh): 26 s on 4 vCPUs (Intel Xeon).", "Together these used 2.9 vCPU-minutes."]}}